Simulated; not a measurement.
{"formula": "ZnSb2O4", "space_group": "P4_2/mbc", "property": "thermal expansion", "method": {"name": "the quasi-harmonic approximation to first order (Grüneisen's relation), by finite displacements in r²SCAN", "program": "The DFT code for the forces and stresses, with our own scripts for the phonons and their sums", "known_error": "In our test of r²SCAN on 31 insulators without moments, mostly simple and all bonded in three dimensions, the mean coefficient near 300 K was typically 9% from the measured one, and nine in ten were within 20%, while the seven whose axes were compared, all uniaxial, were typically 1 × 10⁻⁶/K off along an axis and 4 at worst, which a crystal that expands more may exceed."}, "notes": ["The phonons are frozen waves at 2 special wavevectors, in supercells of up to 56 atoms, with the crystal pulled and pushed by up to 0.8%.", "The modes and the stiffness are kept as at 0 K, so above 300 K a real crystal's coefficient usually rises further than these do.", "The full quasi-harmonic approximation, which lets the crystal soften as it swells, tends to overshoot in insulators. Here the full approximation takes each frequency as a straight line in the strain. In our test on seven cubic crystals, a fifth to a third of its rise over the first-order value came from that simplification.", "The listed modes are at the volume of 0 K, and their Grüneisen parameters are for pressure from all sides. A single mode's is less sure than a group's, above all at a low frequency.", "Left out are defects, melting and other changes of phase, and any anharmonicity beyond the modes' shift with strain.", "A mean coefficient is over the directions, and at one temperature unless a range is named. The bulk moduli are Reuss's bound. Those at 0 and 300 K are the static lattice's at those temperatures' volumes, so they have only the softening that comes from swelling. The modes are grouped by frequency, and their Grüneisen parameters are weighted by heat capacity. Those, the thermal pressures and any compliances are at the volume of 0 K with zero-point motion, and the mean coefficient is the thermal pressure over three times the modulus there.", "The values leave out spin–orbit coupling.", "The remaining notes are on the crystal's structure and ground state.", "The gap in r²SCAN is typically 20 to 30% too narrow, by our tests."], "caution": "Some of these results are doubtful; see the notes after them.", "structure": {"cell": {"a": 8.559, "c": 5.949}, "sites": [["Zn", "4d", 0, 0.5, 0.25], ["Sb", "8h", 0.1633, 0.1782, 0], ["O", "8g", 0.1806, 0.6806, 0.25], ["O", "8h", 0.138, 0.4043, 0]], "relaxed_in": "r²SCAN", "starting_structure": "a measured one from the Crystallography Open Database"}, "values": {"mean_linear_expansion_at_300_K_1e-6_per_K": 9.8, "expansion_by_axis_at_300_K_1e-6_per_K": {"a": 14.2, "b": 14.2, "c": 1.1}, "thermal_pressure_by_axis_at_300_K_MPa_per_K": {"a": 1.6, "b": 1.6, "c": 1.1}, "compliances_at_0_K_per_TPa": {"S11 + S12": 11.2, "S13": -3.04, "S33": 9.26}, "mean_linear_expansion_by_temperature_1e-6_per_K": {"100 K": null, "200 K": 8.5, "300 K": 9.8, "400 K": 10.5, "500 K": 10.8, "700 K": 11.1, "1000 K": 11.3, "1300 K": null}, "mean_linear_expansion_from_300_to_1000_K_1e-6_per_K": 10.9, "fully_quasi_harmonic_expansion_at_300_K_1e-6_per_K": 10.5, "mean_gruneisen_parameter_at_300_K": 0.7, "mean_frequency_by_third_of_the_modes_cm-1": {"lowest": 99, "middle": 257, "highest": 558}, "gruneisen_parameter_by_third_of_the_modes": {"lowest": 0.9, "middle": 0.6, "highest": 0.6}, "part_of_mean_expansion_by_third_of_the_modes_1e-6_per_K": {"lowest": 5.0, "middle": 3.0, "highest": 1.9}, "thermal_pressure_at_300_K_MPa_per_K": 1.5, "zero_point_swelling_percent_of_volume": 0.64, "volume_at_300_K_Å3_per_atom": 15.75, "density_at_300_K_g_per_cm3": 5.62, "static_bulk_modulus_GPa": 53, "bulk_modulus_at_0_K_GPa": 51, "bulk_modulus_at_300_K_GPa": 49, "heat_capacity_at_constant_pressure_at_300_K_J_per_K_mol_atoms": 20.3, "specific_heat_at_300_K_J_per_g_K": 0.381, "calculated_wavevectors": [{"at": "X", "percent_of_zone": 50.0, "modes_as_cm-1_and_gruneisen_parameter": [[35, -1.9], [35, -1.9], [41, 2.9], [41, 2.9], [56, -0.9], [56, -0.9], [60, 1.5], [60, 1.5], [68, 1.3], [68, 1.3], [91, 0.6], [91, 0.6], [94, 1.9], [94, 1.9], [108, 0.6], [108, 0.6], [111, 2.9], [111, 2.9], [122, 1.9], [122, 1.9], [124, 0.4], [124, 0.4], [135, 0.9], [135, 0.9], [137, 0.1], [137, 0.1], [147, 0.8], [147, 0.8], [158, -0.2], [158, -0.2], [183, 1.53], [183, 1.53], [193, 0.95], [193, 0.95], [196, 0.6], [196, 0.6], [201, 1.0], [201, 1.0], [206, 0.68], [206, 0.68], [240, 0.25], [240, 0.25], [263, 0.02], [263, 0.02], [269, 0.65], [269, 0.65], [312, 0.47], [312, 0.47], [325, 0.48], [325, 0.48], [327, 0.13], [327, 0.13], [342, 0.66], [342, 0.66], [370, 0.72], [370, 0.72], [376, 0.34], [376, 0.34], [429, 0.35], [429, 0.35], [456, 1.17], [456, 1.17], [462, 0.73], [462, 0.73], [501, 0.9], [501, 0.9], [508, 1.04], [508, 1.04], [567, 0.76], [567, 0.76], [568, 0.76], [568, 0.76], [576, 0.6], [576, 0.6], [611, 0.12], [611, 0.12], [632, 0.14], [632, 0.14], [691, 0.24], [691, 0.24], [699, 0.24], [699, 0.24], [728, 0.41], [728, 0.41]]}, {"at": "R", "percent_of_zone": 50.0, "modes_as_cm-1_and_gruneisen_parameter": [[47, -0.9], [47, -0.9], [54, 0.3], [54, 0.3], [65, 0.4], [65, 0.4], [71, 0.8], [71, 0.8], [81, 1.3], [81, 1.3], [88, 1.6], [88, 1.6], [95, 1.2], [95, 1.2], [98, 1.4], [98, 1.4], [114, 1.6], [114, 1.6], [121, 2.0], [121, 2.0], [150, 0.6], [150, 0.6], [152, 0.8], [152, 0.8], [158, 1.1], [158, 1.1], [164, 1.5], [164, 1.5], [171, 0.47], [171, 0.47], [172, 0.88], [172, 0.88], [191, 0.48], [191, 0.48], [195, 0.77], [195, 0.77], [209, 0.67], [209, 0.67], [211, 0.5], [211, 0.5], [215, 0.09], [215, 0.09], [218, 0.12], [218, 0.12], [310, 0.35], [310, 0.35], [314, 0.47], [314, 0.47], [346, 0.52], [346, 0.52], [349, 0.59], [349, 0.59], [352, 0.39], [352, 0.39], [359, 0.4], [359, 0.4], [384, 0.24], [384, 0.24], [391, 0.28], [391, 0.28], [456, 0.94], [456, 0.94], [462, 1.09], [462, 1.09], [488, 0.94], [488, 0.94], [491, 1.03], [491, 1.03], [572, 0.45], [572, 0.45], [573, 0.46], [573, 0.46], [614, 0.31], [614, 0.31], [626, 0.26], [626, 0.26], [671, 0.4], [671, 0.4], [681, 0.28], [681, 0.28], [703, 0.31], [703, 0.31], [705, 0.38], [705, 0.38]]}]}, "measured": ["Measured: volume 15.28 Å³/atom (diffraction)."], "ground_state": {"method": "r²SCAN", "program": "dft", "energy_above_hull_meV_per_atom": 0, "magnetic_order": "none"}, "notes_on_the_results": {"notes": ["As a check, another set that samples the zone more coarsely (2 special wavevectors, in supercells of up to 56 atoms) gives a mean coefficient of 8.6 × 10⁻⁶/K and a mean Grüneisen parameter of 0.62, both at 300 K. Along an axis the two sets' coefficients differ by up to 2.4 × 10⁻⁶/K. Both sets were chosen by the learned potential PET-MAD, which gives 9.9 × 10⁻⁶/K for the mean coefficient at 300 K, on a structure that the potential relaxed and DFT didn't.", "By 1300 K its length along an axis has changed by over 1.7%, beyond which this first-order theory isn't trusted. At face value, and if the crystal stays solid, its mean coefficient is 11.4 × 10⁻⁶/K at 1300 K, which isn't counted as a result.", "At 100 K these wavevectors give a mean coefficient of 5.7 × 10⁻⁶/K, which may be far off and isn't counted as a result, since they stand poorly for the lowest modes.", "In the coarser set of wavevectors, the Grüneisen parameters of the groups of modes differ by up to 0.27, and their mean frequencies by up to 1%.", "Modes with a negative Grüneisen parameter cancel 8% of what the rest adds to the mean coefficient. In the coarser set that share is 11%.", "In DFT the crystal has no imaginary mode at the wavevectors that were calculated for these numbers, near the volume that zero-point motion gives it. It is stable throughout the zone in the learned potential PET-MAD, on a structure that the potential relaxed and DFT didn't. But in the learned potential PET-OMAD, which relaxes the structure in place of DFT, the crystal has an imaginary mode of 19i cm⁻¹ at rest or under a slight strain. None of the distortions that DFT tried, which a separate search in learned potentials chose and which were frozen in with nothing relaxed, lowers its energy by as much as 0.3 meV per atom. If it has a very soft mode after all, so few wavevectors miss what that adds.", "A separate calculation of its harmonic spectrum, by frozen waves, found no imaginary mode at its own wavevectors.", "The remaining notes are on the crystal's structure and ground state.", "Learned potentials relaxed some other structures of this formula and put them higher, and DFT didn't calculate them, so one may still be lower."]}, "run_times": {"this_property": ["The learned potential PET-OMAD, relaxation, and quasi-harmonic phonons in supercells (28-atom unit cell): 9.2 min on 4 vCPUs (AMD EPYC).", "The learned potential PET-MAD, relaxation, and quasi-harmonic phonons in supercells (28-atom unit cell): 13 min on 4 vCPUs (AMD EPYC).", "The learned potential PET-OMat, relaxation, and quasi-harmonic phonons in supercells (28-atom unit cell): 4.8 min on 4 vCPUs (Intel Xeon).", "The learned potential PET-MAD, search for soft phonons and shears in small supercells, with nothing relaxed (28-atom unit cell, 6 irreducible q-points): 1.7 min on 4 vCPUs (AMD EPYC).", "The learned potential PET-OMat, search for soft phonons and shears in small supercells, with nothing relaxed (28-atom unit cell, 6 irreducible q-points): 88 s on 4 vCPUs (AMD EPYC).", "r²SCAN single point, 3 runs (56 atoms, 12 k-points): 19 to 31 s each on 4 vCPUs, summing to 72 s.", "r²SCAN single point, 21 runs (28 atoms): from 18 s to 40 s (both of those: 54 k-points) on 4 vCPUs, summing to 9.0 min.", "r²SCAN single point, 152 runs: from 13 s (56 atoms, 12 k-points) to 89 s (56 atoms, 24 k-points) on 16 vCPUs, summing to 1.8 h.", "Together these used 31 vCPU-hours."]}}